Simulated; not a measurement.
{"material": "amorphous B₀.₇Al₀.₃O₁.₅ on monolayer WS₂", "family": "amorphous insulators on monolayer channels", "design": {"channel": "WS2", "host": "B", "guest": "Al", "share": 0.3, "nitrogen": 0}, "what": "one cell of amorphous B₀.₇Al₀.₃O₁.₅", "formula": "Al15B35O75", "method": "Quenched from the melt with the learned potential PET-MAD, which also gave the vibrations, and relaxed with its cell in r²SCAN (our DFT code). The gap with vibrations is from one snapshot, so its difference from the gap at rest is noisy. A gap is at Γ. It passes over one filled level for every 20 anions, and up to as many empty ones that are spread over fewer than ten atoms. The optical permittivity is from r²SCAN in VASP.", "check_against_measurements": {"summary": "This method failed its check, against 20 barriers for holes by photoemission on MoS₂ and WS₂ of one or more layers. A change of insulator was 1.31 eV off (root mean square), where 0.5 was allowed and predicting no change gives 1.28. The values were 1.0 eV off, and the worst, one each of TiO₂ and ZnO, 2.5 eV. Three changes of channel on silica were 0.95 eV off, against 0.57. Six conduction edges by internal photoemission were from 0.4 eV too low to 1.4 eV too high. These figures are from before hydrogen was tethered to the anions in the melt. The channel's gap, which the barrier for electrons subtracts, is unchecked, as are the density, the permittivity and the bonds.", "properties": {}}, "caveats": ["By our own rule, a cell is partly crystallised if its cations' strongest Bragg peak is over half a perfect crystal's. Glassy ones have 0.15 to 0.4 of it, and some lie between.", "The hybrid's gaps of these glasses can miss those of real films by about 2 eV either way. Silica's is 9.9 eV against a measured 8.9 (Afanas'ev and Stesmans, 2000)."], "quench_ps": 14.1, "partly_crystallised": false, "density_g_cm3": 1.834, "optical_permittivity_zz": 2.052, "gap_ev": {"r2scan": 5.405, "hse06": 6.486, "dielectric_dependent_pbe0": 9.605, "dielectric_dependent_pbe0_with_vibrations": 9.007}, "cations": {"Al": {"anions_around": 4.133, "median_bond_angstrom": 1.759}, "B": {"anions_around": 3.0, "median_bond_angstrom": 1.365}}, "largest_force_left_ev_angstrom": 0.05, "structure_from_learned_potential": {"lattice_angstrom": [[12.094, 0.0, 0.0], [0.0, 12.094, 0.0], [0.0, 0.0, 12.094]], "sites_fractional": [["O", 0.1628, 0.8667, 0.1592], ["O", 0.1524, 0.4675, 0.0738], ["O", 0.2515, 0.2952, 0.1938], ["O", 0.9597, 0.892, 0.0364], ["Al", 0.8943, 0.4543, 0.4454], ["O", 0.5923, 0.7625, 0.6251], ["B", 0.5211, 0.1996, 0.8052], ["O", 0.4715, 0.258, 0.7243], ["Al", 0.2308, 0.4369, 0.1905], ["O", 0.2902, 0.8451, 0.3032], ["O", 0.3708, 0.504, 0.5036], ["O", 0.6283, 0.9247, 0.8528], ["B", 0.0845, 0.0436, 0.8801], ["O", 0.797, 0.1089, 0.5347], ["B", 0.7986, 0.3063, 0.7498], ["O", 0.3062, 0.285, 0.5621], ["Al", 0.6786, 0.5131, 0.8154], ["Al", 0.8895, 0.9688, 0.7498], ["Al", 0.2837, 0.427, 0.6002], ["Al", 0.531, 0.2614, 0.3578], ["B", 0.7037, 0.5436, 0.5722], ["B", 0.8922, 0.0837, 0.4827], ["B", 0.6046, 0.0335, 0.8714], ["B", 0.3668, 0.8446, 0.3851], ["O", 0.054, 0.3195, 0.9882], ["B", 0.4347, 0.9775, 0.5314], ["B", 0.3162, 0.1469, 0.3277], ["O", 0.7211, 0.7277, 0.0682], ["Al", 0.5051, 0.4503, 0.4646], ["O", 0.8082, 0.0957, 0.2585], ["O", 0.6779, 0.8675, 0.1931], ["B", 0.9184, 0.9643, 0.112], ["O", 0.7113, 0.418, 0.1311], ["O", 0.4045, 0.7457, 0.426], ["B", 0.2669, 0.8569, 0.1937], ["O", 0.8508, 0.442, 0.3139], ["B", 0.6597, 0.7104, 0.697], ["Al", 0.0221, 0.2891, 0.8411], ["O", 0.4541, 0.9009, 0.6122], ["O", 0.6842, 0.5831, 0.9369], ["O", 0.0908, 0.1642, 0.8992], ["O", 0.6297, 0.0839, 0.97], ["B", 0.7541, 0.6563, 0.983], ["B", 0.6028, 0.1946, 0.9851], ["O", 0.5365, 0.4781, 0.8035], ["O", 0.3959, 0.945, 0.4297], ["O", 0.4124, 0.7254, 0.6884], ["O", 0.9111, 0.877, 0.642], ["O", 0.1466, 0.1651, 0.0892], ["O", 0.9901, 0.1377, 0.4961], ["O", 0.5349, 0.7938, 0.0779], ["Al", 0.1124, 0.8708, 0.0283], ["B", 0.6948, 0.1136, 0.3005], ["O", 0.8588, 0.6708, 0.9486], ["O", 0.5188, 0.307, 0.4987], ["O", 0.3478, 0.4447, 0.7288], ["O", 0.5452, 0.0888, 0.7925], ["O", 0.635, 0.2453, 0.0781], ["O", 0.755, 0.4017, 0.7841], ["B", 0.644, 0.793, 0.1108], ["O", 0.5466, 0.2507, 0.9034], ["B", 0.1136, 0.4705, 0.7337], ["B", 0.4593, 0.8579, 0.1327], ["B", 0.7778, 0.1403, 0.644], ["O", 0.2483, 0.6874, 0.592], ["B", 0.0109, 0.2504, 0.5034], ["O", 0.248, 0.157, 0.4204], ["O", 0.086, 0.5528, 0.8009], ["Al", 0.1072, 0.6221, 0.549], ["O", 0.8925, 0.9965, 0.4066], ["O", 0.8719, 0.2556, 0.1571], ["O", 0.8045, 0.519, 0.541], ["O", 0.1872, 0.615, 0.4171], ["O", 0.8942, 0.2664, 0.7938], ["O", 0.9913, 0.7657, 0.7812], ["O", 0.5151, 0.3924, 0.1274], ["B", 0.6238, 0.3565, 0.1123], ["O", 0.1381, 0.4625, 0.2992], ["B", 0.0515, 0.4258, 0.0605], ["B", 0.8593, 0.1509, 0.1583], ["B", 0.9704, 0.7866, 0.668], ["B", 0.2224, 0.234, 0.4952], ["O", 0.6608, 0.2145, 0.321], ["O", 0.6919, 0.5988, 0.6848], ["O", 0.1092, 0.362, 0.7568], ["Al", 0.9314, 0.7888, 0.9225], ["B", 0.2979, 0.7185, 0.6915], ["O", 0.5087, 0.4075, 0.3218], ["Al", 0.4431, 0.2203, 0.5887], ["O", 0.2624, 0.1063, 0.2346], ["O", 0.2396, 0.73, 0.7833], ["Al", 0.8467, 0.4003, 0.1802], ["O", 0.9126, 0.9325, 0.2212], ["O", 0.1564, 0.4961, 0.6242], ["O", 0.0119, 0.0167, 0.8028], ["Al", 0.3207, 0.6414, 0.4709], ["B", 0.4458, 0.447, 0.7664], ["O", 0.1227, 0.2788, 0.5143], ["B", 0.1134, 0.5327, 0.3769], ["O", 0.0227, 0.5367, 0.4479], ["O", 0.7042, 0.7585, 0.7872], ["B", 0.4607, 0.4351, 0.2158], ["O", 0.6058, 0.5285, 0.5217], ["O", 0.9343, 0.3275, 0.5031], ["B", 0.7171, 0.8599, 0.8352], ["O", 0.1481, 0.9802, 0.9428], ["B", 0.6037, 0.9395, 0.2378], ["O", 0.953, 0.4538, 0.0957], ["O", 0.0155, 0.7157, 0.5956], ["O", 0.8247, 0.8894, 0.8621], ["B", 0.1023, 0.2159, 0.0036], ["O", 0.4213, 0.1807, 0.3255], ["O", 0.8955, 0.0725, 0.084], ["B", 0.2213, 0.1919, 0.1733], ["Al", 0.1108, 0.6906, 0.8305], ["O", 0.4949, 0.9343, 0.2103], ["O", 0.0793, 0.7486, 0.9589], ["O", 0.3644, 0.4893, 0.2134], ["B", 0.4843, 0.797, 0.6386], ["O", 0.7456, 0.2461, 0.6675], ["O", 0.4474, 0.0854, 0.5538], ["O", 0.3502, 0.8469, 0.1146], ["O", 0.7882, 0.0645, 0.7243], ["O", 0.6363, 0.0192, 0.3121], ["B", 0.8726, 0.9998, 0.2997]]}, "structure_after_r2scan": {"lattice_angstrom": [[11.953, -0.053, 0.03], [-0.053, 12.068, -0.298], [0.03, -0.298, 12.457]], "sites_fractional": [["O", 0.1649, 0.8635, 0.1579], ["O", 0.1483, 0.4803, 0.0914], ["O", 0.2712, 0.3043, 0.1753], ["O", 0.9574, 0.8876, 0.0409], ["Al", 0.8946, 0.4338, 0.4475], ["O", 0.6008, 0.7489, 0.6253], ["B", 0.5324, 0.2082, 0.7977], ["O", 0.482, 0.2699, 0.7178], ["Al", 0.2322, 0.4421, 0.1966], ["O", 0.2644, 0.855, 0.3182], ["O", 0.3717, 0.5084, 0.4959], ["O", 0.6343, 0.935, 0.8387], ["B", 0.0917, 0.0504, 0.8961], ["O", 0.7737, 0.0986, 0.55], ["B", 0.8279, 0.3097, 0.7503], ["O", 0.2986, 0.2861, 0.5599], ["Al", 0.697, 0.5046, 0.8068], ["Al", 0.9012, 0.9716, 0.7576], ["Al", 0.297, 0.4329, 0.597], ["Al", 0.5154, 0.2644, 0.3549], ["B", 0.7099, 0.538, 0.5742], ["B", 0.8637, 0.0725, 0.4886], ["B", 0.6134, 0.0447, 0.8573], ["B", 0.3484, 0.8479, 0.3918], ["O", 0.0559, 0.3357, 0.9861], ["B", 0.4413, 0.9813, 0.5297], ["B", 0.2923, 0.1541, 0.3331], ["O", 0.7199, 0.7487, 0.0349], ["Al", 0.5076, 0.4559, 0.4643], ["O", 0.7931, 0.0986, 0.2505], ["O", 0.6658, 0.8864, 0.16], ["B", 0.9112, 0.962, 0.1131], ["O", 0.7061, 0.426, 0.1405], ["O", 0.3938, 0.7478, 0.4145], ["B", 0.2554, 0.8333, 0.2104], ["O", 0.8546, 0.4296, 0.3182], ["B", 0.6652, 0.7045, 0.6991], ["Al", 0.0469, 0.297, 0.8397], ["O", 0.512, 0.9105, 0.5782], ["O", 0.686, 0.581, 0.9256], ["O", 0.102, 0.1732, 0.9072], ["O", 0.6312, 0.0972, 0.956], ["B", 0.7562, 0.66, 0.9652], ["B", 0.5994, 0.2065, 0.9766], ["O", 0.5691, 0.4431, 0.7793], ["O", 0.3722, 0.946, 0.4479], ["O", 0.4108, 0.7709, 0.6688], ["O", 0.9206, 0.8779, 0.6487], ["O", 0.1265, 0.1899, 0.0997], ["O", 0.9687, 0.1142, 0.5093], ["O", 0.5305, 0.75, 0.1002], ["Al", 0.1117, 0.8759, 0.0342], ["B", 0.6775, 0.1167, 0.2868], ["O", 0.8647, 0.669, 0.9371], ["O", 0.5136, 0.3119, 0.4954], ["O", 0.3885, 0.4408, 0.7009], ["O", 0.5604, 0.1008, 0.7771], ["O", 0.6224, 0.2581, 0.0708], ["O", 0.8022, 0.4118, 0.7886], ["B", 0.638, 0.7905, 0.0967], ["O", 0.5448, 0.2597, 0.896], ["B", 0.1365, 0.476, 0.74], ["B", 0.451, 0.8028, 0.1632], ["B", 0.778, 0.138, 0.6574], ["O", 0.2514, 0.6893, 0.5856], ["B", 0.9965, 0.2259, 0.5161], ["O", 0.2237, 0.1576, 0.4234], ["O", 0.1083, 0.5623, 0.8034], ["Al", 0.1092, 0.6132, 0.5529], ["O", 0.8511, 0.999, 0.3994], ["O", 0.8582, 0.254, 0.1486], ["O", 0.8087, 0.5018, 0.5443], ["O", 0.1818, 0.605, 0.4192], ["O", 0.9275, 0.263, 0.7754], ["O", 0.9957, 0.7653, 0.7791], ["O", 0.5076, 0.406, 0.1353], ["B", 0.6156, 0.368, 0.1155], ["O", 0.1388, 0.4425, 0.3067], ["B", 0.0478, 0.437, 0.07], ["B", 0.8475, 0.1491, 0.153], ["B", 0.9752, 0.7844, 0.67], ["B", 0.2065, 0.2274, 0.5086], ["O", 0.6445, 0.2181, 0.3111], ["O", 0.7035, 0.5947, 0.6844], ["O", 0.1426, 0.3699, 0.7684], ["Al", 0.9356, 0.7901, 0.9174], ["B", 0.3006, 0.7408, 0.677], ["O", 0.5037, 0.4099, 0.325], ["Al", 0.4372, 0.2267, 0.5802], ["O", 0.2361, 0.1256, 0.2391], ["O", 0.243, 0.7555, 0.768], ["Al", 0.8413, 0.3985, 0.1851], ["O", 0.9051, 0.9381, 0.2206], ["O", 0.1677, 0.4955, 0.6291], ["O", 0.0244, 0.0143, 0.8176], ["Al", 0.3179, 0.6412, 0.4626], ["B", 0.4811, 0.396, 0.7379], ["O", 0.1059, 0.2526, 0.5496], ["B", 0.1126, 0.5143, 0.3846], ["O", 0.0263, 0.5132, 0.4597], ["O", 0.7036, 0.7587, 0.7892], ["B", 0.4557, 0.4451, 0.2259], ["O", 0.6117, 0.5314, 0.5218], ["O", 0.925, 0.3039, 0.4941], ["B", 0.7211, 0.8638, 0.8314], ["O", 0.1486, 0.994, 0.9664], ["B", 0.5888, 0.9321, 0.2296], ["O", 0.9467, 0.4566, 0.1058], ["O", 0.0157, 0.7085, 0.5975], ["O", 0.8299, 0.8916, 0.8608], ["B", 0.0986, 0.2327, 0.0083], ["O", 0.4009, 0.1828, 0.3364], ["O", 0.8852, 0.0666, 0.0828], ["B", 0.2148, 0.2087, 0.172], ["Al", 0.1228, 0.7037, 0.8239], ["O", 0.4837, 0.8883, 0.236], ["O", 0.0873, 0.7598, 0.9502], ["O", 0.3614, 0.5044, 0.2315], ["B", 0.505, 0.8113, 0.6228], ["O", 0.7546, 0.2475, 0.6834], ["O", 0.4419, 0.0895, 0.5623], ["O", 0.3418, 0.779, 0.1526], ["O", 0.8012, 0.0678, 0.734], ["O", 0.6128, 0.0247, 0.2935], ["B", 0.8533, 0.005, 0.294]]}, "run_times": ["r²SCAN and HSE06 on the channel in our DFT code, 2 runs (3 to 12 atoms): 22 to 28 s each on 16 vCPUs (AMD EPYC, Intel Xeon).", "melt, quench and vibrations of the glass with PET-MAD, 6 runs (125 atoms): 2,327 to 3,425 s each on 4 vCPUs (AMD EPYC).", "r²SCAN relaxation of the glass in our DFT code, 6 runs (125 atoms): 206 to 721 s each on 16 vCPUs (AMD EPYC, Intel Xeon).", "levels of the glass in our DFT code, once with HSE06 and twice with dielectric-dependent PBE0, 6 runs (125 atoms): 221 to 334 s each on 16 vCPUs (AMD EPYC).", "melt and quench of the film with PET-MAD, 16 runs (152 atoms): 1,236 to 3,386 s each on 4 vCPUs (AMD EPYC, Intel Xeon).", "relaxation of the sheet on the film with PET-MAD and D3, 16 runs (188 atoms): 321 to 999 s each on 4 vCPUs (AMD EPYC, Intel Xeon).", "r²SCAN+rVV10 relaxation of the stack in our DFT code, 16 runs (188 atoms): 51 to 105 s each on 16 vCPUs (AMD EPYC)."]}